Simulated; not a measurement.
{"formula": "MnV5I12", "space_group": "C2/m", "property": "electric field gradients and quadrupole couplings", "method": {"name": "r²SCAN+U+rVV10 (U = 1.7 eV on Mn and 1 eV on V)", "program": "dft", "known_error": "In our tests on 74 crystals, none a known magnet or with a U, 83 quadrupole couplings lay typically 10% from the measured ones, but small ones can be far off, and in four salts with nearly degenerate d orbitals Fe's Mössbauer splittings were mostly 1.6 to 3 times too large."}, "notes": ["The gradients are for atoms at rest. Vzz is the tensor's principal value of largest size. A coupling is the size of eQVzz/h, for the isotope's tabulated quadrupole moment Q (Stone, IAEA, INDC(NDS)-0833, 2021). A site's number counts its element's sites in the structure's order.", "Spin–orbit coupling is left out, which can move the gradients at and beside I. In our tests it moved some heavy elements' by next to nothing, and Bi's in Bi₂Se₃ by over half.", "The gradients are those of the magnetic state, whose order, uneven filling of the orbitals or slight distortion can give a site a gradient or an asymmetry that the structure's symmetry forbids. Where it makes a site's atoms differ, the largest is given. An NQR line leaves out the hyperfine field of that order, which would split it.", "The remaining notes are on the crystal's structure and ground state.", "In our tests on five chlorides and bromides, the gap in r²SCAN with a U was up to 1.5 eV too narrow.", "r²SCAN+U+rVV10 can choose the wrong magnetic order, or give one to a crystal that really has none."], "caution": "The crystal's structure or ground state is in some doubt; see the notes after the results.", "values": {"sites": {"Mn": {"Vzz_1e21_V_per_m2": 0.174, "asymmetry": 0.01, "isotope": "55Mn", "quadrupole_coupling_size_MHz": 1.39, "highest_NQR_line_MHz": 0.417}, "V1": {"Vzz_1e21_V_per_m2": 0.4, "asymmetry": 0.13, "isotope": "51V", "quadrupole_coupling_size_MHz": 0.508, "highest_NQR_line_MHz": 0.109}, "V2": {"Vzz_1e21_V_per_m2": 0.25, "asymmetry": 0.0, "isotope": "51V", "quadrupole_coupling_size_MHz": 0.314, "highest_NQR_line_MHz": 0.067}, "V3": {"Vzz_1e21_V_per_m2": 0.4, "asymmetry": 0.06, "isotope": "51V", "quadrupole_coupling_size_MHz": 0.506, "highest_NQR_line_MHz": 0.108}, "I1": {"Vzz_1e21_V_per_m2": -6.45, "asymmetry": 0.01, "Vzz_axis": "at 56° to its shortest bond (to V)", "isotope": "127I", "quadrupole_coupling_size_MHz": 107, "highest_NQR_line_MHz": 32.2}, "I2": {"Vzz_1e21_V_per_m2": -5.23, "asymmetry": 0.38, "Vzz_axis": "at 58° to its shortest bond (to V)", "isotope": "127I", "quadrupole_coupling_size_MHz": 86.9, "highest_NQR_line_MHz": 25.4}, "I3": {"Vzz_1e21_V_per_m2": -6.68, "asymmetry": 0.01, "Vzz_axis": "at 56° to its shortest bond (to V)", "isotope": "127I", "quadrupole_coupling_size_MHz": 111, "highest_NQR_line_MHz": 33.3}, "I4": {"Vzz_1e21_V_per_m2": -5.23, "asymmetry": 0.38, "Vzz_axis": "at 58° to its shortest bond (to V)", "isotope": "127I", "quadrupole_coupling_size_MHz": 86.9, "highest_NQR_line_MHz": 25.4}}}, "structure": {"cell": {"a": 7.113, "b": 12.32, "c": 13.731, "beta": 99.94}, "sites": [["Mn", "2a", 0, 0, 0], ["V", "2d", 0, 0.5, 0.5], ["V", "4g", 0, 0.3333, 0], ["V", "4h", 0, 0.1666, 0.5], ["I", "4i", 0.127, 0, 0.381], ["I", "4i", 0.2983, 0, 0.8793], ["I", "8j", 0.1271, 0.3333, 0.3812], ["I", "8j", 0.2095, 0.1693, 0.1207]], "relaxed_in": "r²SCAN+U+rVV10 (U = 1.7 eV on Mn and 1 eV on V)", "starting_structure": "a guess, made by putting other elements into another crystal's structure, and relaxing or resizing it with learned potentials"}, "ground_state": {"method": "r²SCAN+U+rVV10", "program": "dft", "energy_above_hull_meV_per_atom": 0, "magnetic_order": "ferromagnetic", "kind_of_order_is_decided_in_this_method": false}, "notes_on_the_results": {"notes": ["By Löwdin's projections, I1's p orbital along the axis of Vzz holds 1.83 electrons, and the two across it 1.78 each on average; I2's p orbital along the axis of Vzz holds 1.84 electrons, and the two across it 1.80 each on average; I3's p orbital along the axis of Vzz holds 1.83 electrons, and the two across it 1.78 each on average. These counts move charge from anions to cations, so they compare only between sites with like neighbours, and to about 0.03 electron. In our tests an imbalance of under 0.2 electron followed the gradient poorly.", "The remaining notes are on the crystal's structure and ground state.", "The magnetic order is undecided, since the lowest states are too close to rank with confidence.", "The gap depends on the order: in r²SCAN+U+rVV10 and on the same k-points, another state, with opposed spins and no net moment, has a gap that is 0.14 eV wider."]}, "run_times": {"this_property": ["r²SCAN+U+rVV10 single point with electric field gradients (18 atoms, 96 k-points, spin-polarised): 1.7 min on 16 vCPUs (Intel Xeon).", "r²SCAN+U+rVV10 single point (18 atoms, 96 k-points, spin-polarised): 2.0 min on 16 vCPUs (Intel Xeon).", "Together these used 59 vCPU-minutes."]}}